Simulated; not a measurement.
{"film": "amorphous In–Zn oxide (In:Zn = 1:1)", "defect": "one added H", "method": "Plane-wave PAW DFT in VASP 6.6.1, with the potentials In_d, Ga_d_GW, Zn, O and H, at 450 eV, in a periodic amorphous cell of about 72 metal atoms, made self-consistent at the one k-point (¼, ¼, ¼). Each run begins with a rough one in PBEsol, which in a charged cell gives a BRMIX warning, as it starts from neutral atoms. Every run is a single point at a structure that r²SCAN relaxed in our DFT code, in a cell that a learned potential had quenched. A defect's structure is a minimum from a search about one site. It needn't be the lowest there, nor its charge the stable one. The cell has one defect for about 100 O, and a uniform background cancels any charge. Its O are matched to the perfect film's by the least movement, which also names any vacant site, and a distance from the defect is from the nearest of that site and its H. r²SCAN and LAK are meta-GGAs, and HSE06 is a screened hybrid. A shift is a core electron's binding energy, as XPS sees it, less its element's mean in the perfect cell. An initial-state shift has no hole, and is that of the depth of r²SCAN's 1s level, for the metals too. A shift with the hole comes from the cost in total energy of taking an electron from one atom's O 1s, In 3d, Ga 2p or Zn 2p shell and out of the cell, while the valence electrons relax, without spin, and the atoms and the other core electrons are held. That cost less the 1s level's depth is set against its mean over eight O, or two atoms of that metal, drawn at random from the perfect cell, and the difference is added to the initial-state shift. A defect's cell is aligned with the perfect one on the levels of the half of the atoms that lie furthest from the defect. The atoms described are any hydroxyl's O, the nearest metal to any H on metal and, where electrons are trapped, the nearby metal or pair of metals whose spheres gain most s electrons in r²SCAN. Beside an H, those must also match the metals that hold the electrons in our DFT code. If that leaves no O or no metal, the most changed one is added, which is that within 4 Å whose 1s level the defect moves most, up or down. In, Ga and Zn count as bonded to O within 2.65, 2.35 and 2.5 Å, and to H within 2.45, 2.2 and 2.25, and H to O within 1.3.", "film's_making": "The film is modelled by 7 cubic, periodic and stoichiometric cells of 162 atoms, with no surface and no hydrogen of their own. A learned potential cooled each from a melt, at 10 K/ps from 1,900 to 700 K, at no pressure. 5 more of this film's cells were dropped for beginning to crystallise. r²SCAN relaxed the cells to zero pressure, though a cube keeps a shear stress of about 1 GPa, and aged them: it put a vacancy (neutral, and +2) or a proton at each O, or a hydride beside each metal atom, relaxed, undid that and relaxed again, and kept any form that was over 0.04 eV lower with no O–O or metal–metal bond. A wider search can still find lower ones. A sputtered or ALD film isn't made so, and its structure may differ.", "known_errors": "An initial-state shift can have the wrong sign beside a defect: in our first 450 or so defects, r²SCAN's hole added 0.4 to 1.0 eV at a hydroxyl, and took 0.3 to 1.0 eV from a metal with trapped electrons, 0.2 ± 0.1 from a hydride's metal and 0.1 ± 0.2 from an O beside a vacancy. Beside a charged defect that was alone, with no free carriers, the shifts would be roughly 0.2 eV higher for each positive charge and lower for each negative one, which can be 100% of them, and that isn't added. The few drawn atoms leave the zero of the shifts with a hole unsure by about 0.04 eV, or 8% of a shift of 0.5 eV. In five defects' cells, a cutoff of 600 eV or four k-points moved r²SCAN's shifts by at most 0.01 eV, or 2% of their mean size. Between gases, such shifts were within about 5% of those of PySCF with all electrons, though each metal had only two or three gases. No larger cell was tried, and no second code has repeated a film.", "lab_check": "Against hydroxyls' measured O 1s shifts in eight crystalline hydroxides and oxyhydroxides, r²SCAN's were 14% (0.16 eV) off on average, mostly too small, which passes our bar of 25%. LAK's and HSE06's were 12% off. In amorphous InGaZnO₄, ZnGa₂O₄ and ZnAl₂O₄, seven separations of O 1s from a metal's line, less the same in that metal's own oxide, were 92% (0.23 eV) off in r²SCAN, which misses that bar, though the sources themselves scatter by 0.1 to 0.3 eV. The shifts of metal–metal bonds in GaSe and InSe had the right sign and were 33% too small, but are too few for a test. No shift at a vacancy or a hydride was checked.", "series": "XPS shifts: added H atoms in amorphous In–Zn oxide (In:Zn = 1:1)", "cell": {"name": "cell 7, site 151", "atoms_with_no_defect": "In36 Zn36 O90", "side_Å": 12.81, "film's_density_g/cm³": 6.32}, "charge": "−1", "hydrogen_is": "a hydroxyl", "atoms_within_4_Å_of_the_defect_or_described_below,_by_their_numbers_in_this_cell,_xyz_in_Å": "H 162: 0.00 0.00 0.00; O 107: 0.82 -0.44 -0.35; O 84: -1.45 0.76 0.31; Zn 46: -1.54 -0.80 1.51; In 13: 1.08 1.30 -1.84; Zn 47: 0.64 -2.40 -0.42; O 151: 0.05 -0.07 2.54; O 104: 1.06 2.46 -0.01; Zn 59: 0.70 1.68 2.05; In 26: -1.05 2.84 0.02; O 112: -0.20 0.10 -3.08; Zn 39: -1.62 -1.25 -2.33; Zn 44: -3.18 0.36 -0.37; Zn 41: 3.20 -0.72 -0.36; In 23: 1.72 -1.29 2.74; O 99: -0.77 2.70 -2.10; O 76: 3.28 -0.24 1.54; O 90: 3.02 0.30 -2.01; O 137: -2.16 -2.59 1.42; O 78: -2.91 0.20 -2.27; O 150: 2.59 -2.55 -0.87; O 142: -0.81 2.97 2.24; O 159: 0.70 -3.63 1.19; In 20: -0.91 -3.92 -1.87", "about_this_form": ["In r²SCAN this form's highest filled level lies over the conduction edge or within 0.3 eV of it, so in a larger cell the band may take its electrons.", "Its H is bonded as at charge +1, and metals nearby trap the two further electrons. Except in Ga-rich films with no In, such forms nearly always lie over their site's form at +1 in HSE06, even with the Fermi level at the conduction edge.", "The film doesn't go back once this defect is undone, so its changes include a lasting rearrangement."], "atoms": [{"line": "O 1s of atom 107", "is": "a hydroxyl's O", "neighbours_(and_how_many_O_each_metal_has)": "Zn at 1.98 Å (3 O), In at 2.30 Å (6 O), Zn at 2.40 Å (5 O); H at 0.991 Å", "from_the_defect_Å": 0.99, "in_the_perfect_film": "Zn at 1.88 Å (4 O), Zn at 1.94 Å (5 O), In at 2.09 Å (5 O)", "moved_from_there_Å": 2.26, "initial-state_shift_in_r²SCAN_eV": 0.1, "of_which_the_change_from_the_perfect_film_eV": 0.57, "shift_with_the_hole_eV": {"r²SCAN": 0.52, "LAK": 0.6, "HSE06": 0.45}}, {"line": "In 3d of atom 20", "is": "a metal with a share of the trapped electrons", "neighbours": "O at 2.13, 2.15, 2.23 and 2.28 Å; nearest metal Zn at 2.61 Å", "from_the_defect_Å": 4.44, "in_the_perfect_film": "O at 2.09, 2.13, 2.13, 2.17 and 2.24 Å; nearest metal Zn at 2.89 Å", "moved_from_there_Å": 0.09, "s_electrons_gained_in_r²SCAN": 0.12, "initial-state_shift_in_r²SCAN_eV": 0.03, "of_which_the_change_from_the_perfect_film_eV": 0.31, "shift_with_the_hole_eV": {"r²SCAN": -0.69, "LAK": -0.75, "HSE06": -0.84}}, {"line": "Zn 2p of atom 47", "is": "a metal with a share of the trapped electrons", "neighbours": "O at 1.98, 2.01 and 2.03 Å; nearest metal In at 2.61 Å", "from_the_defect_Å": 2.52, "in_the_perfect_film": "O at 1.88, 1.97, 2.03 and 2.10 Å; nearest metal Zn at 2.89 Å", "moved_from_there_Å": 0.56, "s_electrons_gained_in_r²SCAN": 0.06, "initial-state_shift_in_r²SCAN_eV": 0.7, "of_which_the_change_from_the_perfect_film_eV": 0.64, "shift_with_the_hole_eV": {"r²SCAN": -0.2, "LAK": -0.3, "HSE06": -0.34}}], "other_atoms_within_4_Å": {"columns": "the atom (and its neighbours), its distance from the defect in Å, its initial-state shift in r²SCAN, and the change in that from the perfect film, in eV", "rows": ["O 84 (InZn2) 1.66 -0.32 0.18", "Zn 46 (4 O) 2.30 0.19 0.17", "In 13 (6 O, was 5 O) 2.49 0.11 -0.05", "O 151 (In2Zn2, was InZn3) 2.54 0.24 -0.10", "O 104 (In2Zn2) 2.68 -0.06 -0.19", "Zn 59 (4 O) 2.74 0.18 0.03", "In 26 (5 O) 3.02 -0.21 -0.20", "O 112 (In3Zn) 3.08 0.21 0.19", "Zn 39 (4 O, was 5 O) 3.10 0.50 0.86", "Zn 44 (4 O) 3.22 -0.19 0.03", "Zn 41 (5 O, was 4 O) 3.30 -0.16 -0.17", "In 23 (5 O) 3.48 0.04 0.09", "O 99 (In3Zn) 3.51 -0.20 -0.04", "O 76 (In2Zn2) 3.64 -0.11 0.15", "O 90 (In3Zn) 3.64 0.25 -0.22", "O 137 (In2Zn) 3.66 -0.52 0.12", "O 78 (In2Zn2) 3.70 -0.08 0.21", "O 150 (Zn4) 3.74 -0.07 -0.01", "O 142 (In2Zn2) 3.80 -0.17 0.05", "O 159 (InZn3, was InZn2) 3.88 -0.26 0.10"]}, "initial-state_shifts_in_r²SCAN_of_the_cell's_89_O_other_than_a_hydroxyl's": {"mean_change_from_the_perfect_film_of_the_12_within_4_Å_eV": 0.04, "greatest_eV": {"here": 0.83, "at_the_same_sites_in_the_perfect_film": 0.75}, "number_over_+0.8_eV": {"here": 1, "at_the_same_sites_in_the_perfect_film": 0}}, "rough_addition_to_the_shifts_beside_the_defect_if_it_were_alone,_with_no_background_or_free_carriers,_as_a_point_charge_in_the_film's_calculated_static_permittivity_eV": -0.18, "mean_seconds_for_one_hole_on_16_vCPUs,_with_the_last_two_starting_from_r²SCAN's_orbitals": {"the start in PBEsol": 217, "r²SCAN": 453, "LAK": 523, "HSE06": 2365}, "run_times": ["r²SCAN ground state, with core levels and field gradients, in VASP, 2 runs (162 to 163 atoms): 579 to 746 s each on 16 vCPUs (AMD EPYC).", "single points with a core hole in r²SCAN, then LAK, then HSE06, in VASP, 3 runs (163 atoms): 3,128 to 4,133 s each on 16 vCPUs (AMD EPYC).", "LAK ground state, with core levels and field gradients, in VASP (163 atoms): 627 s on 16 vCPUs (AMD EPYC).", "HSE06 ground state, with core levels and field gradients, in VASP (163 atoms): 3,360 s on 16 vCPUs (AMD EPYC)."]}